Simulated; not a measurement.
{"formula": "Ca3Pt2Au", "space_group": "Cmmm", "property": "relaxed structure and formation energy", "method": {"name": "r²SCAN", "program": "our DFT code", "known_error": "On alloys and other crystals with few anions or none in our tests, it missed measured formation enthalpies by 0.05 eV per atom and volumes by 1.5% on average. Its competing phases and elements may have used any of our builds. Put on one zero, their energies agreed within 0.13 meV per atom in nine of ten, but about one magnetic run in fifty ended in another state."}, "notes": ["A learned potential took the relaxation's first steps, and DFT finished it. No distortion of lower symmetry was looked for, except any that an order of spins or orbitals brings, so the crystal may be unstable against one.", "The values with spin–orbit coupling rest on a further run, with no atom moved. All the others leave it out. In our tests on six compounds, our DFT code and VASP differed by 0.01 eV per atom on average in the coupling's effect on the formation energy.", "The hull is built from a list of measured and predicted phases of these elements, in the same method. Most of those were relaxed by a learned potential and then loosely by DFT, which in a few left the potential's cell as it was.", "In our tests the cohesive energies of 22 transition metals missed by 0.4 eV per atom on average, and a compound carries its elements' errors in proportion.", "The states at the Fermi level are averaged over about 0.1 eV.", "A label such as Ca1 counts that element's sites, in the structure's order.", "The formation energy is relative to fcc Ca, fcc Pt and fcc Au.", "Our list of phases has no other structure of this formula, so none was compared."], "structure": {"cell": {"a": 4.969, "b": 14.851, "c": 3.533}, "sites": [["Ca", "2a", 0, 0, 0], ["Ca", "4i", 0, 0.3272, 0], ["Pt", "4j", 0, 0.1635, 0.5], ["Au", "2c", 0.5, 0, 0.5]], "relaxed_in": "r²SCAN", "before_relaxation": {"source": "a calculated one from the Alexandria database", "space_group": "Cmmm", "cell": {"a": 5.03, "b": 15.045, "c": 3.528}, "sites": [["Ca", "2a", 0, 0, 0], ["Ca", "4i", 0, 0.3268, 0], ["Pt", "4j", 0, 0.1636, 0.5], ["Au", "2c", 0.5, 0, 0.5]]}}, "values": {"formation_energy_eV_per_atom": -0.912, "energy_above_hull_meV_per_atom": 33, "cohesive_energy_eV_per_atom": 4.42, "band_gap_eV": 0.0, "states_at_fermi_level_per_eV_per_atom": 0.28, "unenhanced_sommerfeld_coefficient_mJ_per_K2_per_mol_of_atoms": 0.66, "density_g_per_cm3": 9.01, "volume_Å3_per_atom": 21.73, "magnetic_order": "none", "formation_energy_with_spin_orbit_eV_per_atom": -0.863, "band_gap_with_spin_orbit_eV": 0.0, "states_at_fermi_level_with_spin_orbit_per_eV_per_atom": 0.33, "dimensions_of_bonding": 3, "is_polar": false, "nearest_neighbours_Å": {"Ca–Pt": 3.0, "Ca–Au": 3.05}, "neighbours": {"Ca1": "4 Pt at 3.00 Å, 4 Au at 3.05 Å and 6 Ca (2 at 3.53 and 4 at 3.57 Å)", "Ca2": "6 Pt (2 at 3.01 and 4 at 3.05 Å), 2 Au at 3.12 Å and 6 Ca (2 at 3.38, 2 at 3.53 and 2 at 3.57 Å)", "Pt": "8 Ca (2 at 3.00, 2 at 3.01 and 4 at 3.05 Å), 2 Au at 3.47 Å and 4 Pt (2 at 3.53 and 2 at 3.57 Å)", "Au": "8 Ca (4 at 3.05 and 4 at 3.12 Å), 4 Pt at 3.47 Å and 2 Au at 3.53 Å"}, "lowest_mixture_of_other_formulas": [{"formula": "Ca2PtAu", "space_group": "P2_1/m", "share_of_atoms": 0.667, "formation_energy_eV_per_atom": -0.933, "structure_is_from": "Alexandria"}, {"formula": "CaPt", "space_group": "P6_3/mmc", "share_of_atoms": 0.333, "formation_energy_eV_per_atom": -0.971, "structure_is_by_analogy": true}], "energy_above_that_mixture_meV_per_atom": 33}, "notes_on_the_results": {"notes": ["No lower state came from starting with parallel spins."]}, "run_times": {"relaxation_and_ground_state": ["The learned potential PET-MAD, first guess at the structure, which DFT may not use (6 atoms): 10 s on 4 vCPUs (AMD EPYC).", "Our DFT code, r²SCAN single point, 5 runs (6 atoms): from 9 s (240 k-points, light settings) to 19 s (672 k-points) on 4 vCPUs (AMD EPYC), summing to 63 s.", "Our DFT code, r²SCAN relaxation (6 atoms, 288 k-points, 4 steps): 15 s on 4 vCPUs (AMD EPYC).", "Our DFT code, r²SCAN single point with band energies (6 atoms, 336 k-points, bands at 310 k-points): 6 s on 16 vCPUs (AMD EPYC).", "Our DFT code, r²SCAN single point with density of states (6 atoms, 140 k-points, 1,120-point k-mesh for the density of states): 20 s on 4 vCPUs (AMD EPYC).", "Our DFT code, r²SCAN+SOC single point with density of states (6 atoms, 140 k-points, 1,120-point k-mesh for the density of states): 23 s on 16 vCPUs (AMD EPYC).", "Together these used 15 vCPU-minutes."]}}